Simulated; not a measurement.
{"formula": "SrVTeO6", "space_group": "P312", "property": "infrared spectrum", "method": {"name": "r²SCAN, from the harmonic vibrations at Γ and the Born charges, with those charges from Berry phases, and with the electronic permittivity in HSE06", "program": "dft", "known_error": "In our tests of r²SCAN on 200 measured infrared and Raman lines of 41 crystals, half of the frequencies were within 1.6% and nine in ten within 7%, soft ones worst, but no intensity was compared with a measurement; none of those tests was on a magnet."}, "notes": ["In our tests HSE06's electronic permittivity was 5% below the measured one in MnO, and 7 to 25% below PBEsol+U's in four oxides.", "By symmetry, the optical modes are 3A1, seen in Raman spectra alone; 5A2, seen in infrared spectra alone; and 8E, seen in both Raman and infrared spectra.", "Only a few kinds of bond are examined in naming a mode's motion, so it may also stretch others.", "The magnetic order has less symmetry than the atoms, and the modes are averaged over its domains, so any splitting that it causes is left out.", "The lines are at their harmonic, transverse frequencies. Stability away from Γ wasn't calculated. Intensities are areas, averaged over directions and for a mole of the formula as it's written. A relative one has the largest as 100, and is null where symmetry forbids the line. Brackets give the direction of the field that is absorbed. Only the main shares of the kinetic energy are given.", "The values leave out spin–orbit coupling.", "The remaining notes are on the crystal's structure and ground state.", "r²SCAN can choose the wrong magnetic order, or give one to a crystal that really has none."], "caution": "The crystal's structure or ground state is in some doubt; see the notes after the results.", "structure": {"cell": {"a": 5.165, "c": 5.351}, "sites": [["Sr", "1a", 0, 0, 0], ["V", "1d", "1/3", "2/3", 0.5], ["Te", "1f", "2/3", "1/3", 0.5], ["O", "6l", 0.388, 0.0004, 0.7026]], "relaxed_in": "r²SCAN", "starting_structure": "a calculated one, made by putting other elements into a structure from the Materials Project or the Crystallography Open Database and relaxing it with the learned potential PET-OMat"}, "values": {"infrared_active_lines": 13, "strongest_line_cm-1": 336, "its_intensity_km_per_mol": 2604, "total_intensity_km_per_mol": 6808, "highest_polar_longitudinal_frequency_cm-1": 729, "lines": [{"frequency_cm-1": 122, "symmetry": "E (⊥ c)", "relative_intensity": 7, "raman_active": true, "kinetic_energy": "Sr 75%"}, {"frequency_cm-1": 139, "symmetry": "A2 (∥ c)", "relative_intensity": 6, "raman_active": false, "kinetic_energy": "Sr 65%, O 24%"}, {"frequency_cm-1": 162, "symmetry": "A2 (∥ c)", "relative_intensity": 0, "raman_active": false, "kinetic_energy": "V 49%, Te 38%"}, {"frequency_cm-1": 213, "symmetry": "E (⊥ c)", "relative_intensity": 2, "raman_active": true, "kinetic_energy": "O 99%"}, {"frequency_cm-1": 261, "symmetry": "A2 (∥ c)", "relative_intensity": 2, "raman_active": false, "kinetic_energy": "O 77%"}, {"frequency_cm-1": 279, "symmetry": "E (⊥ c)", "relative_intensity": 1, "raman_active": true, "kinetic_energy": "O 58%, V 24%, Te 18%"}, {"frequency_cm-1": 289, "symmetry": "A1", "relative_intensity": null, "raman_active": true, "kinetic_energy": "O 100%"}, {"frequency_cm-1": 336, "symmetry": "E (⊥ c)", "relative_intensity": 100, "raman_active": true, "kinetic_energy": "O 67%, V 29%"}, {"frequency_cm-1": 414, "symmetry": "E (⊥ c)", "relative_intensity": 40, "raman_active": true, "kinetic_energy": "O 62%, Te 24%"}, {"frequency_cm-1": 496, "symmetry": "E (⊥ c)", "relative_intensity": 39, "raman_active": true, "kinetic_energy": "O 91%", "motion": "stretches V–O"}, {"frequency_cm-1": 567, "symmetry": "A2 (∥ c)", "relative_intensity": 7, "raman_active": false, "kinetic_energy": "O 88%", "motion": "stretches V–O"}, {"frequency_cm-1": 569, "symmetry": "E (⊥ c)", "relative_intensity": 23, "raman_active": true, "kinetic_energy": "O 93%", "motion": "stretches Te–O"}, {"frequency_cm-1": 636, "symmetry": "A2 (∥ c)", "relative_intensity": 29, "raman_active": false, "kinetic_energy": "O 70%, Te 16%", "motion": "stretches Te–O"}, {"frequency_cm-1": 641, "symmetry": "A1", "relative_intensity": null, "raman_active": true, "kinetic_energy": "O 100%", "motion": "stretches V–O"}, {"frequency_cm-1": 690, "symmetry": "A1", "relative_intensity": null, "raman_active": true, "kinetic_energy": "O 100%", "motion": "stretches Te–O"}, {"frequency_cm-1": 690, "symmetry": "E (⊥ c)", "relative_intensity": 6, "raman_active": true, "kinetic_energy": "O 93%", "motion": "stretches Te–O"}]}, "ground_state": {"method": "r²SCAN", "program": "dft", "energy_above_hull_meV_per_atom": 22, "magnetic_order": "antiferromagnetic"}, "notes_on_the_results": {"notes": ["The Born charges, as means over directions and each element's atoms, are 2.73 for Sr, 4.09 for V, 4.90 for Te and −1.95 for O. A line's dipole needn't follow from the mean Born charges, since their principal values run from 2.67 to 4.80 for V, from 2.50 to 6.10 for Te and from −3.00 to −1.03 for O.", "The remaining notes are on the crystal's structure and ground state.", "Without a U, the gap in r²SCAN of a compound with moments on an open d shell can be several times too narrow."]}, "run_times": {"this_property": ["r²SCAN finite-difference Γ-point phonons with their ground state (18 atoms, 96 k-points, spin-polarised): 7.7 min on 16 vCPUs (AMD EPYC).", "r²SCAN single point with Berry-phase polarisation, 3 runs (18 atoms, 175 k-points, spin-polarised): 10 to 43 s each on 16 vCPUs (AMD EPYC), summing to 90 s.", "r²SCAN single point with Berry-phase polarisation, 25 runs (18 atoms, 175 k-points, spin-polarised): 78 s to 11 min each on 4 vCPUs, summing to 71 min.", "HSE06 single point (18 atoms, 36 k-points, spin-polarised): 47 s on 16 vCPUs (AMD EPYC).", "HSE06 DFPT permittivity and Born charges with their ground state (18 atoms, 36 k-points, further k-points of its own for the field's response, spin-polarised): 2.8 min on 32 vCPUs (AMD EPYC).", "Together these used 8.9 vCPU-hours."]}}